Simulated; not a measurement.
{"film": "amorphous In₂O₃", "defect": "one added H", "method": "Plane-wave PAW DFT in VASP 6.6.1, with the potentials In_d, Ga_d_GW, Zn, O and H, at 450 eV, in a periodic amorphous cell of about 72 metal atoms, made self-consistent at the one k-point (¼, ¼, ¼). Each run begins with a rough one in PBEsol, which in a charged cell gives a BRMIX warning, as it starts from neutral atoms. Every run is a single point at a structure that r²SCAN relaxed in our DFT code, in a cell that a learned potential had quenched. A defect's structure is a minimum from a search about one site. It needn't be the lowest there, nor its charge the stable one. The cell has one defect for about 100 O, and a uniform background cancels any charge. Its O are matched to the perfect film's by the least movement, which also names any vacant site, and a distance from the defect is from the nearest of that site and its H. r²SCAN and LAK are meta-GGAs, and HSE06 is a screened hybrid. A shift is a core electron's binding energy, as XPS sees it, less its element's mean in the perfect cell. An initial-state shift has no hole, and is that of the depth of r²SCAN's 1s level, for the metals too. A shift with the hole comes from the cost in total energy of taking an electron from one atom's O 1s, In 3d, Ga 2p or Zn 2p shell and out of the cell, while the valence electrons relax, without spin, and the atoms and the other core electrons are held. That cost less the 1s level's depth is set against its mean over eight O, or two atoms of that metal, drawn at random from the perfect cell, and the difference is added to the initial-state shift. A defect's cell is aligned with the perfect one on the levels of the half of the atoms that lie furthest from the defect. The atoms described are any hydroxyl's O, the nearest metal to any H on metal and, where electrons are trapped, the nearby metal or pair of metals whose spheres gain most s electrons in r²SCAN. Beside an H, those must also match the metals that hold the electrons in our DFT code. If that leaves no O or no metal, the most changed one is added, which is that within 4 Å whose 1s level the defect moves most, up or down. In, Ga and Zn count as bonded to O within 2.65, 2.35 and 2.5 Å, and to H within 2.45, 2.2 and 2.25, and H to O within 1.3.", "film's_making": "The film is modelled by 7 cubic, periodic and stoichiometric cells of 180 atoms, with no surface and no hydrogen of their own. A learned potential cooled each from a melt, at 30 K/ps from 1,900 to 700 K, at no pressure. Most compositions were cooled more slowly, but those like this one then tend to crystallise. 5 more of this film's cells were dropped for beginning to crystallise. r²SCAN relaxed the cells to zero pressure, though a cube keeps a shear stress of about 1 GPa, and aged them: it put a vacancy (neutral, and +2) or a proton at each O, or a hydride beside each metal atom, relaxed, undid that and relaxed again, and kept any form that was over 0.04 eV lower with no O–O or metal–metal bond. A wider search can still find lower ones. A sputtered or ALD film isn't made so, and its structure may differ.", "known_errors": "An initial-state shift can have the wrong sign beside a defect: in our first 450 or so defects, r²SCAN's hole added 0.4 to 1.0 eV at a hydroxyl, and took 0.3 to 1.0 eV from a metal with trapped electrons, 0.2 ± 0.1 from a hydride's metal and 0.1 ± 0.2 from an O beside a vacancy. Beside a charged defect that was alone, with no free carriers, the shifts would be roughly 0.2 eV higher for each positive charge and lower for each negative one, which can be 100% of them, and that isn't added. The few drawn atoms leave the zero of the shifts with a hole unsure by about 0.04 eV, or 8% of a shift of 0.5 eV. In five defects' cells, a cutoff of 600 eV or four k-points moved r²SCAN's shifts by at most 0.01 eV, or 2% of their mean size. Between gases, such shifts were within about 5% of those of PySCF with all electrons, though each metal had only two or three gases. No larger cell was tried, and no second code has repeated a film.", "lab_check": "Against hydroxyls' measured O 1s shifts in eight crystalline hydroxides and oxyhydroxides, r²SCAN's were 14% (0.16 eV) off on average, mostly too small, which passes our bar of 25%. LAK's and HSE06's were 12% off. In amorphous InGaZnO₄, ZnGa₂O₄ and ZnAl₂O₄, seven separations of O 1s from a metal's line, less the same in that metal's own oxide, were 92% (0.23 eV) off in r²SCAN, which misses that bar, though the sources themselves scatter by 0.1 to 0.3 eV. The shifts of metal–metal bonds in GaSe and InSe had the right sign and were 33% too small, but are too few for a test. No shift at a vacancy or a hydride was checked.", "series": "XPS shifts: added H atoms in amorphous In₂O₃", "cell": {"name": "cell 5, site 153", "atoms_with_no_defect": "In72 O108", "side_Å": 13.43, "film's_density_g/cm³": 6.77}, "charge": "−1", "hydrogen_is": "a hydroxyl", "atoms_within_4_Å_of_the_defect_or_described_below,_by_their_numbers_in_this_cell,_xyz_in_Å": "H 180: 0.00 0.00 0.00; O 179: 0.80 -0.04 0.65; O 81: -0.93 -0.50 -1.05; In 63: 0.77 -2.18 0.37; In 71: 2.09 1.69 -0.08; In 29: -2.58 -0.94 0.05; In 36: -0.71 0.82 -2.58; O 79: 0.42 2.54 1.26; O 113: 1.04 2.06 -1.87; O 151: -1.39 -2.45 1.08; O 140: -2.66 0.92 1.10; In 34: 0.82 1.06 2.79; In 25: -1.54 2.65 0.55; O 106: 1.17 -2.22 -1.95; O 114: -1.62 2.48 -1.57; O 178: 2.71 1.26 1.92; O 141: 0.79 -2.38 2.56; O 100: -0.81 0.11 3.56; O 153: 2.98 -2.01 0.69; In 45: -1.07 -1.94 3.29; In 40: 4.63 0.38 -1.52", "about_this_form": ["A wider search in r²SCAN has since found a lower form at this site and charge.", "In r²SCAN this form's highest filled level lies over the conduction edge or within 0.3 eV of it, so in a larger cell the band may take its electrons.", "Its H is bonded as at charge +1, and metals nearby trap the two further electrons. Except in Ga-rich films with no In, such forms nearly always lie over their site's form at +1 in HSE06, even with the Fermi level at the conduction edge.", "The film doesn't go back once this defect is undone, so its changes include a lasting rearrangement."], "atoms": [{"line": "O 1s of atom 179", "is": "a hydroxyl's O", "neighbours_(and_how_many_O_each_metal_has)": "In at 2.16 Å (6 O), In at 2.28 Å (5 O), In at 2.40 Å (6 O); H at 1.028 Å", "from_the_defect_Å": 1.03, "in_the_perfect_film": "In at 2.03 Å (5 O), In at 2.05 Å (5 O), In at 2.09 Å (6 O)", "moved_from_there_Å": 3.37, "initial-state_shift_in_r²SCAN_eV": 0.04, "of_which_the_change_from_the_perfect_film_eV": 0.56, "shift_with_the_hole_eV": {"r²SCAN": 0.48, "LAK": 0.56, "HSE06": 0.44}}, {"line": "In 3d of atom 40", "is": "a metal with a share of the trapped electrons", "neighbours": "O at 2.14, 2.18, 2.19 and 2.24 Å; nearest metal In at 3.04 Å", "from_the_defect_Å": 4.88, "in_the_perfect_film": "O at 2.03, 2.10, 2.12, 2.13 and 2.17 Å; nearest metal In at 3.18 Å", "moved_from_there_Å": 0.58, "s_electrons_gained_in_r²SCAN": 0.1, "initial-state_shift_in_r²SCAN_eV": 0.24, "of_which_the_change_from_the_perfect_film_eV": 0.68, "shift_with_the_hole_eV": {"r²SCAN": -0.38, "LAK": -0.41, "HSE06": -0.41}}], "other_atoms_within_4_Å": {"columns": "the atom (and its neighbours), its distance from the defect in Å, its initial-state shift in r²SCAN, and the change in that from the perfect film, in eV", "rows": ["O 81 (In2, was In3) 1.49 -0.81 -0.94", "In 63 (6 O) 2.34 0.26 -0.11", "In 71 (5 O) 2.69 0.03 0.46", "In 29 (5 O) 2.74 -0.30 -0.21", "In 36 (5 O) 2.80 -0.04 -0.36", "O 79 (In4) 2.87 -0.19 -0.09", "O 113 (In4) 2.97 0.33 -0.11", "O 151 (In4) 3.02 0.61 0.05", "O 140 (In3) 3.02 -0.18 0.04", "In 34 (6 O) 3.09 0.04 -0.08", "In 25 (5 O) 3.11 -0.10 0.08", "O 106 (In4) 3.18 -0.22 -0.03", "O 114 (In4) 3.35 0.13 -0.09", "O 178 (In4) 3.55 0.11 0.12", "O 141 (In3, was In4) 3.58 -0.41 -0.42", "O 100 (In3) 3.65 -0.15 0.08", "O 153 (In4) 3.66 -0.49 -0.05", "In 45 (5 O, was 6 O) 3.97 0.12 -0.12"]}, "initial-state_shifts_in_r²SCAN_of_the_cell's_107_O_other_than_a_hydroxyl's": {"mean_change_from_the_perfect_film_of_the_11_within_4_Å_eV": -0.13, "greatest_eV": {"here": 0.65, "at_the_same_sites_in_the_perfect_film": 0.71}, "number_over_+0.8_eV": {"here": 0, "at_the_same_sites_in_the_perfect_film": 0}}, "rough_addition_to_the_shifts_beside_the_defect_if_it_were_alone,_with_no_background_or_free_carriers,_as_a_point_charge_in_the_film's_calculated_static_permittivity_eV": -0.16, "mean_seconds_for_one_hole_on_16_vCPUs,_with_the_last_two_starting_from_r²SCAN's_orbitals": {"the start in PBEsol": 240, "r²SCAN": 326, "LAK": 476, "HSE06": 2304}, "run_times": ["r²SCAN ground state, with core levels and field gradients, in VASP, 2 runs (180 to 181 atoms): 911 to 1,014 s each on 16 vCPUs (AMD EPYC, Intel Xeon).", "single points with a core hole in r²SCAN, then LAK, then HSE06, in VASP, 2 runs (181 atoms): 2,721 to 3,975 s each on 16 vCPUs (AMD EPYC, Intel Xeon).", "LAK ground state, with core levels and field gradients, in VASP (181 atoms): 811 s on 16 vCPUs (AMD EPYC).", "HSE06 ground state, with core levels and field gradients, in VASP (181 atoms): 2,937 s on 16 vCPUs (AMD EPYC)."]}